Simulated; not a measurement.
{"formula": "Cu2Mg3(PO4)3", "space_group": "C2/c", "property": "Bader charges", "method": {"name": "r²SCAN+U (U = 3 eV on Cu), with Bader's analysis of the density", "program": "our DFT code", "known_error": "In our tests on over 100 crystals, our DFT code's and VASP's mean charges of an element differed by 0.01 e in the median, and by about 0.3 e at most, in perchlorates, where our DFT code's match a calculation with all the electrons."}, "notes": ["Sites are numbered by element in the order of the structure's list, and are given only where an element's atoms differ by 0.05 e or more.", "A Bader charge is not an oxidation state: in a salt it's usually smaller, and in an alloy it also counts how the atoms share the space.", "Our own script averages the atoms' charges, and gives any maximum of the density on a bond between two like atoms of a non-metal or metalloid to those atoms.", "The remaining notes are on the crystal's structure and ground state.", "In our tests on ten oxides and oxychlorides of divalent Cu, the gap in r²SCAN with a U missed measured ones by 0.4 eV on average, and was from 1.0 too narrow to 0.4 too wide.", "r²SCAN+U can choose the wrong magnetic order, or give one to a crystal that really has none."], "caution": "The crystal's structure or ground state is in some doubt; see the notes after the results.", "values": {"mean_charges_e": {"Cu": 0.94, "Mg": 1.78, "P": 3.88, "O": -1.57}, "charges_of_unlike_sites_e": {"Cu1": 0.66, "Cu2": 1.22, "O1": -1.62, "O2": -1.51, "O3": -1.53, "O4": -1.63, "O5": -1.53, "O6": -1.62}, "mean_basin_volumes_Å3": {"Cu": 13.9, "Mg": 4.7, "P": 2.7, "O": 13.9}}, "structure": {"cell": {"a": 11.715, "b": 12.591, "c": 6.458, "beta": 114.13}, "sites": [["Cu", "4a", 0, 0, 0], ["Cu", "4e", 0, 0.4975, 0.25], ["Mg", "4e", 0, 0.7418, 0.25], ["Mg", "8f", 0.2136, 0.1579, 0.6215], ["P", "4e", 0, 0.2925, 0.25], ["P", "8f", 0.2334, 0.1149, 0.1242], ["O", "8f", 0.0376, 0.2258, 0.4652], ["O", "8f", 0.1022, 0.3745, 0.259], ["O", "8f", 0.1245, 0.3931, 0.823], ["O", "8f", 0.1631, 0.167, 0.8911], ["O", "8f", 0.1775, 0.0023, 0.115], ["O", "8f", 0.2207, 0.1815, 0.3111]], "relaxed_in": "r²SCAN+U (U = 3 eV on Cu)", "starting_structure": "a guess, made by putting other elements into another crystal's structure, and relaxing or resizing it with learned potentials"}, "ground_state": {"method": "r²SCAN+U", "program": "our DFT code", "energy_above_hull_meV_per_atom": 0, "magnetic_order": "antiferromagnetic", "kind_of_order_is_decided_in_this_method": false}, "notes_on_the_results": {"notes": ["The remaining notes are on the crystal's structure and ground state.", "Learned potentials relaxed some other structures of this formula and put them higher, and DFT didn't calculate them, so one may still be lower.", "The magnetic order is undecided, since the lowest states are too close to rank with confidence."]}, "run_times": {"this_property": ["Our DFT code, r²SCAN+U single point with Bader charges (40 atoms, 90 k-points, spin-polarised): 2.0 min on 16 vCPUs (AMD EPYC)."]}}